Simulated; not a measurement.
{"material": "amorphous SiO₂/largely crystalline HfO₂ with an oxide layer of 75% Dy and 25% Sc", "family": "dipole layers between amorphous silica and largely crystalline hafnia", "design": {"dopant": "Sc", "codopant": "Dy", "share": 75}, "added_cations_1e14_per_cm2": {"Dy": 5.44, "Sc": 1.81}, "method": "Learned potentials made this structure. NEP89 quenched the two films, and PET-MAD relaxed them, and then, with every mass set to 25 u, melted the middle of the stack at 5000 K, held it at 3200 K for 4.5 ps, cooled it to 1400 K in 9 ps and then to 100 K, and relaxed it. r²SCAN in our DFT code at 500 eV (PAW, Γ point, dipole correction) then relaxed it for up to 12 steps, towards 0.12 eV/Å. Atoms tagged 0 stayed where the potentials put them, and those tagged 2 moved as one body. The undoped stacks' and crystalline oxides' values were calculated beforehand in our DFT code, with the same PAW files. A threshold shift is the vacuum step of a blank, which is the same stack with a layer of HfO₂, less this stack's. The learned potential is poor for open 4f shells, so it melted Y in place of Dy, and only the DFT relaxation tells the two apart. There Dy is trivalent, with its 4f electrons held in the core, so their levels are left out of the gap.", "check_against_measurements": "This method missed its check: for six elements, differences between mean shifts were 0.32 V off, where 0.25 was allowed and predicting no change gives 0.44. That supports a large change's direction, and not its size. The other quantities are unchecked. Measured with Dy alone, in other stacks: about −0.25 V from a 1 nm cap, of which an unknown share reached the interface (Van Elshocht et al., Journal of Vacuum Science and Technology B 27, 209, 2009). Measured with Sc alone, in other stacks: −0.05 V for a whole film of its oxide, with fixed charge taken out (Adachi et al., ECS Transactions 11(4), 157, 2007).", "limits": "There is no silicon channel, gate metal or fixed charge, and the layer was put at the interface by hand. The potentials have no explicit long-range electrostatics. PET-MAD's energies favour large dipoles more than r²SCAN's do, so it probably exaggerates differences between layers. The slab's free faces can set its gap. The melt's height is fixed by an assumed volume for each oxide, which the added thickness mostly repeats.", "note": "This is one small glass. Its step scatters from glass to glass by 0.6 to 1.2 V, depending on the layer, so only the mean of many is a prediction. A state's shares are as our DFT code divides it among the atoms, and another division would give other shares.", "caution": "Some of these results are doubtful; see the notes after them.", "zero_of_the_shifts": "The blank only adds HfO₂ to HfO₂, which should shift nothing, yet its vacuum step lies 0.26 ± 0.05 V from that of the stack with no layer, for an unknown cause. So the zero of these shifts is unsure by about that much, and those from the blank were mostly more negative than the measured ones.", "threshold_shift_of_all_cells_V": {"mean": -0.432, "standard_error": 0.078, "cells": 127, "mean_from_the_stack_with_no_layer": -0.169}, "r2SCAN": {"vacuum_step_hafnia_less_silica_eV": -0.448, "slab_gap_eV": 4.024, "highest_filled_state_shares": {"Si": 0.0, "O": 0.95, "Hf": 0.04, "Dy": 0.0, "Sc": 0.0}, "lowest_empty_state_shares": {"Si": 0.04, "O": 0.58, "Hf": 0.2, "Dy": 0.17, "Sc": 0.01}, "threshold_shift_V": -1.158, "largest_force_left_eV_per_angstrom": 0.173, "dopants": {"Dy": {"effective_coordination_number": 4.65, "oxygen_bond_angstrom": 2.221, "share_of_its_oxygens_on_Si": 0.57, "share_of_its_oxygens_on_Hf": 0.48}, "Sc": {"effective_coordination_number": 5.7, "oxygen_bond_angstrom": 2.109, "share_of_its_oxygens_on_Si": 0.3, "share_of_its_oxygens_on_Hf": 0.8}}, "Si_O_Si_bridges": 39, "oxygens_on_one_Si": 18, "O_O_bonds": 0}, "structure_from_the_learned_potentials": {"cell_angstrom": [10.5, 10.5, 29.0], "elements": "Si Si O O Si O O Si O Si Si Si O O O O Si Si O O O O Si O O O O O Si O Si O O O O O Si O Si O Si O O O O O O O O O Si O Si Si Si Si O Si O O O O O Si Si O O O O O O Si O Hf O Hf O O O O O O O O O Hf O Hf Hf O O O O O O Hf Hf O Hf Hf O O O O O O Hf Hf O Hf Hf Hf O O Hf O Hf O O Hf O Hf O O Hf Hf O Hf O O O O O O Hf O O O O Hf O Hf O O O O O O Dy Dy O O O Dy O Dy Dy O O Dy O Sc O Sc", "tags": "01100001000110100010110101011010010101101011100000010111000111101101010122212111112121121221121211112112222111212221222222221211222111221122111111111111111111111111", "positions_angstrom": [[4.136, 7.156, 6.252], [6.883, 8.298, 14.954], [7.623, 2.758, 10.992], [8.192, 3.64, 8.571], [0.783, 10.255, 5.904], [3.46, 0.611, 8.936], [5.888, 6.121, 8.471], [7.071, 6.601, 12.437], [10.328, 5.417, 7.849], [1.398, 2.364, 6.398], [1.23, 7.497, 5.824], [9.653, 5.437, 12.357], [9.603, 9.447, 11.573], [1.045, 3.868, 5.974], [2.647, 2.719, 10.087], [9.166, 0.664, 8.77], [3.33, 0.616, 7.329], [4.938, 7.411, 8.868], [8.262, 5.722, 13.195], [4.761, 0.127, 6.79], [6.086, 2.768, 13.193], [0.287, 4.594, 13.116], [5.347, 4.935, 7.449], [3.247, 0.33, 11.443], [4.253, 4.158, 8.358], [7.42, 9.783, 14.658], [7.31, 9.97, 7.005], [1.531, 6.512, 9.683], [9.339, 7.977, 11.061], [4.71, 5.647, 6.133], [8.72, 3.535, 10.111], [0.608, 2.029, 7.779], [0.932, 1.259, 5.269], [1.065, 0.616, 9.998], [3.703, 7.352, 7.811], [7.782, 7.482, 11.254], [5.804, 9.42, 7.074], [5.044, 3.131, 10.849], [9.337, 2.494, 16.054], [8.168, 1.87, 6.624], [10.494, 1.475, 9.168], [9.794, 10.191, 6.501], [0.822, 9.47, 17.501], [6.143, 0.672, 11.653], [3.374, 5.091, 10.84], [0.265, 6.257, 5.38], [1.03, 7.616, 7.453], [5.348, 8.243, 6.006], [2.071, 10.156, 6.923], [5.714, 8.797, 8.577], [7.937, 3.423, 6.997], [10.084, 2.682, 10.139], [8.584, 0.428, 7.248], [2.605, 1.073, 10.211], [3.852, 3.785, 9.925], [2.783, 6.654, 10.699], [6.418, 3.913, 6.82], [10.377, 4.962, 6.287], [2.784, 7.264, 5.396], [4.182, 7.497, 10.292], [2.473, 7.457, 12.054], [9.155, 4.89, 10.887], [9.546, 1.79, 17.483], [0.256, 6.779, 8.618], [6.234, 2.271, 11.641], [10.245, 6.947, 12.045], [2.973, 2.084, 6.7], [9.677, 7.601, 9.481], [0.846, 8.879, 5.053], [7.862, 3.247, 15.978], [8.918, 4.305, 6.042], [2.784, 1.342, 14.362], [3.493, 0.287, 23.883], [10.113, 7.285, 22.419], [5.979, 2.035, 22.119], [8.997, 5.631, 19.713], [5.977, 5.534, 22.126], [3.81, 9.749, 17.874], [3.852, 1.913, 18.424], [5.177, 5.944, 17.601], [10.216, 6.01, 18.049], [2.634, 0.846, 15.92], [0.728, 9.033, 22.127], [2.195, 4.485, 19.618], [0.725, 5.536, 22.132], [1.613, 7.546, 13.903], [2.935, 3.002, 14.259], [2.2, 2.036, 23.511], [1.417, 4.51, 14.816], [8.742, 3.784, 23.888], [8.702, 2.04, 21.924], [9.731, 3.809, 20.194], [7.346, 6.912, 20.046], [3.455, 2.042, 21.927], [7.415, 1.607, 19.203], [10.113, 3.785, 22.416], [2.923, 2.7, 19.931], [0.216, 8.875, 14.465], [1.676, 5.813, 18.387], [5.696, 0.844, 18.617], [5.978, 9.034, 22.124], [2.988, 5.765, 14.107], [7.458, 4.894, 18.607], [3.454, 9.033, 21.93], [3.491, 3.784, 23.886], [8.7, 5.534, 21.931], [2.199, 5.534, 23.516], [3.795, 9.01, 19.75], [2.562, 5.377, 16.655], [7.886, 8.811, 19.899], [2.199, 9.033, 23.514], [9.391, 1.912, 19.453], [8.742, 0.288, 23.878], [8.74, 7.285, 23.889], [7.448, 9.033, 23.512], [10.025, 7.348, 20.353], [10.116, 0.285, 22.411], [6.3, 3.784, 23.937], [3.45, 5.534, 21.929], [7.45, 2.036, 23.508], [3.49, 7.284, 23.884], [4.866, 0.286, 22.413], [6.303, 0.287, 23.937], [1.05, 3.783, 23.943], [5.679, 5.615, 19.53], [7.448, 5.534, 23.514], [1.209, 1.964, 19.147], [4.112, 6.475, 15.832], [1.053, 0.286, 23.937], [1.05, 7.287, 23.947], [6.3, 7.285, 23.94], [0.586, 6.379, 15.164], [4.67, 0.283, 20.357], [9.793, 0.044, 20.213], [4.862, 3.784, 22.412], [8.702, 9.031, 21.929], [3.028, 8.194, 15.144], [4.844, 3.919, 20.238], [0.728, 2.037, 22.124], [4.863, 7.283, 22.413], [4.72, 7.249, 20.266], [0.514, 8.96, 19.396], [9.053, 8.66, 18.36], [5.464, 5.292, 14.991], [5.879, 5.686, 11.977], [1.517, 0.909, 13.494], [7.926, 7.292, 15.721], [0.116, 3.454, 15.822], [4.573, 4.457, 13.119], [10.101, 0.075, 13.359], [4.221, 0.444, 14.037], [6.435, 7.754, 13.444], [2.077, 10.108, 19.808], [4.76, 9.715, 12.216], [2.153, 7.579, 19.13], [9.968, 8.008, 16.406], [6.825, 1.413, 14.867], [9.114, 1.422, 14.828], [5.477, 8.21, 15.787], [7.123, 5.254, 16.443], [5.724, 0.736, 16.571], [2.092, 0.605, 17.884], [6.284, 9.432, 19.007], [4.218, 9.901, 15.962]]}, "structure_after_r2SCAN": {"cell_angstrom": [10.5, 10.5, 29.0], "elements": "Si Si O O Si O O Si O Si Si Si O O O O Si Si O O O O Si O O O O O Si O Si O O O O O Si O Si O Si O O O O O O O O O Si O Si Si Si Si O Si O O O O O Si Si O O O O O O Si O Hf O Hf O O O O O O O O O Hf O Hf Hf O O O O O O Hf Hf O Hf Hf O O O O O O Hf Hf O Hf Hf Hf O O Hf O Hf O O Hf O Hf O O Hf Hf O Hf O O O O O O Hf O O O O Hf O Hf O O O O O O Dy Dy O O O Dy O Dy Dy O O Dy O Sc O Sc", "tags": "01100001000110100010110101011010010101101011100000010111000111101101010122212111112121121221121211112112222111212221222222221211222111221122111111111111111111111111", "positions_angstrom": [[4.136, 7.156, 6.252], [6.418, 8.253, 14.691], [7.582, 2.855, 11.042], [8.192, 3.64, 8.571], [0.783, 10.255, 5.904], [3.46, 0.611, 8.936], [5.888, 6.121, 8.471], [6.869, 6.516, 12.231], [10.328, 5.417, 7.849], [1.398, 2.364, 6.398], [1.23, 7.497, 5.824], [9.49, 5.471, 12.243], [9.361, 9.478, 11.395], [1.045, 3.868, 5.974], [2.586, 2.701, 10.061], [9.166, 0.664, 8.77], [3.33, 0.616, 7.329], [4.938, 7.411, 8.868], [8.078, 5.723, 13.04], [4.761, 0.127, 6.79], [5.847, 2.882, 13.143], [0.095, 4.589, 12.97], [5.347, 4.935, 7.449], [3.291, 0.311, 11.415], [4.253, 4.158, 8.358], [6.667, 9.789, 14.26], [7.31, 9.97, 7.005], [1.496, 6.508, 9.664], [9.162, 7.985, 10.938], [4.71, 5.647, 6.133], [8.692, 3.538, 10.101], [0.608, 2.029, 7.779], [0.932, 1.259, 5.269], [1.056, 0.589, 9.988], [3.703, 7.352, 7.811], [7.615, 7.442, 11.098], [5.804, 9.42, 7.074], [4.984, 3.079, 10.738], [8.943, 2.464, 15.83], [8.168, 1.87, 6.624], [10.493, 1.473, 9.174], [9.794, 10.191, 6.501], [0.314, 9.446, 17.267], [6.182, 0.765, 11.729], [3.273, 5.067, 10.798], [0.265, 6.257, 5.38], [1.03, 7.616, 7.453], [5.348, 8.243, 6.006], [2.071, 10.156, 6.923], [5.714, 8.797, 8.577], [7.937, 3.423, 6.997], [10.038, 2.651, 10.17], [8.584, 0.428, 7.248], [2.6, 1.05, 10.216], [3.788, 3.769, 9.885], [2.743, 6.657, 10.672], [6.418, 3.913, 6.82], [10.377, 4.962, 6.287], [2.784, 7.264, 5.396], [4.154, 7.465, 10.276], [2.358, 7.461, 11.995], [9.1, 4.956, 10.745], [9.052, 1.749, 17.261], [0.256, 6.779, 8.618], [6.165, 2.364, 11.632], [10.074, 7.0, 11.976], [2.973, 2.084, 6.7], [9.614, 7.598, 9.4], [0.846, 8.879, 5.053], [7.515, 3.292, 15.738], [8.918, 4.305, 6.042], [2.503, 1.364, 14.194], [2.914, 0.189, 23.648], [9.533, 7.186, 22.184], [5.4, 1.937, 21.884], [8.454, 5.54, 19.497], [5.397, 5.436, 21.892], [3.308, 9.661, 17.666], [3.313, 1.829, 18.22], [4.725, 5.927, 17.415], [9.637, 5.88, 17.781], [2.226, 0.79, 15.7], [0.148, 8.935, 21.892], [1.603, 4.402, 19.36], [0.146, 5.437, 21.898], [1.267, 7.546, 13.731], [2.666, 3.015, 14.148], [1.62, 1.937, 23.276], [1.131, 4.47, 14.709], [8.162, 3.685, 23.653], [8.123, 1.942, 21.689], [9.19, 3.721, 19.977], [6.816, 6.85, 19.806], [2.876, 1.944, 21.692], [6.914, 1.582, 18.994], [9.533, 3.687, 22.181], [2.379, 2.631, 19.708], [-0.13, 8.918, 14.224], [1.103, 5.723, 18.135], [5.204, 0.798, 18.462], [5.398, 8.936, 21.889], [2.653, 5.746, 13.974], [6.918, 4.784, 18.426], [2.874, 8.935, 21.696], [2.911, 3.686, 23.651], [8.12, 5.436, 21.696], [1.619, 5.435, 23.281], [3.231, 8.923, 19.534], [2.128, 5.28, 16.483], [7.404, 8.74, 19.638], [1.619, 8.935, 23.28], [8.892, 1.836, 19.234], [8.162, 0.189, 23.643], [8.161, 7.186, 23.654], [6.868, 8.935, 23.277], [9.473, 7.267, 20.107], [9.536, 0.187, 22.176], [5.721, 3.685, 23.702], [2.871, 5.436, 21.694], [6.87, 1.937, 23.273], [2.911, 7.186, 23.649], [4.286, 0.187, 22.178], [5.723, 0.188, 23.702], [0.471, 3.685, 23.708], [5.158, 5.538, 19.336], [6.868, 5.435, 23.279], [0.672, 1.872, 18.93], [3.702, 6.446, 15.688], [0.473, 0.188, 23.702], [0.47, 7.188, 23.712], [5.72, 7.187, 23.705], [0.227, 6.376, 14.984], [4.122, 0.177, 20.13], [9.218, -0.074, 19.962], [4.282, 3.686, 22.177], [8.122, 8.933, 21.694], [2.595, 8.164, 15.066], [4.27, 3.834, 19.999], [0.148, 1.938, 21.889], [4.283, 7.184, 22.178], [4.164, 7.161, 20.025], [-0.022, 8.877, 19.154], [8.561, 8.552, 18.081], [5.129, 5.328, 14.844], [5.749, 5.522, 11.772], [1.296, 0.958, 13.229], [7.524, 7.35, 15.462], [-0.224, 3.352, 15.595], [4.304, 4.483, 13.005], [9.857, 0.173, 13.131], [3.982, 0.541, 13.956], [6.099, 7.638, 13.181], [1.53, 10.027, 19.575], [4.846, 9.778, 12.307], [1.583, 7.487, 18.86], [9.567, 7.995, 16.132], [6.393, 1.425, 14.747], [8.695, 1.348, 14.638], [5.038, 8.137, 15.534], [6.771, 5.276, 16.287], [5.3, 0.702, 16.444], [1.588, 0.538, 17.657], [5.818, 9.396, 18.771], [3.819, 9.87, 15.805]]}, "notes_on_the_results": {"known_limit": "Where our DFT code holds a lanthanide's 4f shell in the core, it uses pslibrary's PAW files with an added f projector. That projector was set by agreement with VASP, so a repeat in VASP isn't wholly independent. "}, "run_times": ["melt and quench of 2 cells with the learned potential PET-MAD, 64 runs (164 atoms): 2,870 to 5,125 s each on 4 vCPUs (AMD EPYC).", "r²SCAN relaxation in our DFT code, 128 runs (164 atoms): 122 to 1,159 s each on 16 vCPUs (AMD EPYC, Intel Xeon).", "HSE06 single point in our DFT code, 4 runs (164 atoms): 461 to 818 s each on 16 vCPUs (AMD EPYC, Intel Xeon)."]}